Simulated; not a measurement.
{"formula": "InSiP3", "space_group": "Pnma", "property": "orbital make-up of the electronic states", "method": {"name": "r²SCAN, with Löwdin's projections of the states", "program": "our DFT code", "known_error": "In our tests on 61 crystals, our DFT code and VASP agreed within 0.05 eV on a centre and 1 point on a share nine times in ten, but another choice of orbitals often changes a share by 10 to 60% of itself, and typically moves a centre by 0.1 eV, or by 0.3 for an early metal's d and 0.7 for a metal's p."}, "notes": ["Our DFT code projects the states on free atoms' orbitals, made orthogonal by Löwdin's method, and our own script averages over energy, so counts and shares are approximate.", "A shell's centre is the mean energy of the middle 80% of its filled states, over all its element's atoms, and its marks are the means around their 10% and 90% points. Its count includes its share of the bonds, so a formally empty shell has one too.", "Energies are from the valence-band top, and states are counted down to −17 eV. A shell may have gaps between its marks, so its centre is a mean and needn't be a level. Weight in a distant band can pull a mark far out, and the centre too.", "The shares of the highest filled and the lowest empty state are means over any states that are degenerate with them. Those within 0.3 eV can differ, since a flatter band nearby can outweigh that state.", "The rest of the states lies in shells that aren't named, such as most elements' outer s, or in no orbital, as between the atoms.", "These states are calculated without spin–orbit coupling, which would split In 5p."], "caution": "The crystal's structure or ground state is in some doubt; see the notes after the results.", "values": {"filled_shells": {"In 5s": {"electrons_per_atom": 1.0, "centre_eV": -6.7, "lower_mark_eV": -11.4, "upper_mark_eV": -3.1}, "In 5p": {"electrons_per_atom": 1.7, "centre_eV": null, "lower_mark_eV": null, "upper_mark_eV": -2.1}, "Si 3p": {"electrons_per_atom": 2.4, "centre_eV": null, "lower_mark_eV": null, "upper_mark_eV": -2.7}, "P 3p": {"electrons_per_atom": 3.6, "centre_eV": -4.09, "lower_mark_eV": -8.4, "upper_mark_eV": -1.5}}, "shares_within_0.3_eV_of_the_valence_band_top_percent": {"P 3p": 89, "In 5p": 3, "In 5s": 1, "Si 3p": 1, "the rest": 6}, "shares_within_0.3_eV_of_the_conduction_band_bottom_percent": {"P 3p": 39, "In 5s": 28, "Si 3p": 8, "In 5p": 2, "the rest": 23}, "shares_of_the_highest_filled_state_percent": {"P 3p": 93, "In 5s": 1, "the rest": 6}, "shares_of_the_lowest_empty_state_percent": {"P 3p": 45, "In 5s": 25, "Si 3p": 7, "the rest": 23}}, "structure": {"cell": {"a": 6.124, "b": 10.182, "c": 6.58}, "sites": [["In", "4a", 0, 0, 0], ["Si", "4c", 0.0005, 0.25, 0.4199], ["P", "4c", 0.1296, 0.25, 0.1011], ["P", "8d", 0.0968, 0.0665, 0.5927]], "relaxed_in": "r²SCAN", "starting_structure": "a calculated one from the Alexandria database"}, "ground_state": {"method": "r²SCAN", "program": "our DFT code", "energy_above_hull_meV_per_atom": 19, "magnetic_order": "none"}, "notes_on_the_results": {"notes": ["Part of In 5p lies far down, among the s bands, which pull its lower mark down to −13.2 eV, and can pull its centre too, which comes out at −5.62 eV, so neither is given as a value.", "Part of Si 3p lies far down, among the s bands, which pull its lower mark down to −12.2 eV, and can pull its centre too, which comes out at −6.19 eV, so neither is given as a value.", "The remaining notes are on the crystal's structure and ground state.", "In r²SCAN, a gap as narrow as this crystal's is often half the real one, or less."]}, "run_times": {"this_property": ["Our DFT code, r²SCAN single point with density of states (20 atoms, 75 k-points, 486-point k-mesh for the density of states): 35 s on 16 vCPUs (AMD EPYC)."]}}